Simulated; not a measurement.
{"formula": "Rb2NaAl6F21", "space_group": "C2", "property": "point defect", "of": {"defect": "interstitial F"}, "method": {"name": "HSE06 supercell at one k-point, with the atoms held where r²SCAN left them after a search in PBEsol, and corrected for its size", "program": "VASP 6.6.1, with our DFT code for the band gap and the permittivities, and pydefect 0.10.1 for the correction"}, "notes": ["Each charge's spin was chosen at a k-point that splits degenerate levels, and in PBEsol unless another came close there, so a higher one may be the true one. Only its likeliest places were calculated, so a lower one may have been missed. Only the nearest neighbours are listed, so longer bonds may be left out.", "The remaining notes are on the crystal's structure and ground state.", "The gap of a halide in r²SCAN is typically 25 to 35% too narrow, by our tests."], "caution": "Some of these results are doubtful; see the notes after them.", "structure": {"cell": {"a": 12.044, "b": 6.976, "c": 10.148, "beta": 113.19}, "sites": [["Rb", "4c", 0.1369, 0, 0.9066], ["Na", "2a", 0, 0.4787, 0], ["Al", "4c", 0.0635, 0.4653, 0.6909], ["Al", "4c", 0.1867, 0.7162, 0.3069], ["Al", "4c", 0.1867, 0.2156, 0.3099], ["F", "2b", 0, 0.5127, 0.5], ["F", "4c", 0.0347, 0.6492, 0.2863], ["F", "4c", 0.0525, 0.2841, 0.3395], ["F", "4c", 0.1076, 0.224, 0.1252], ["F", "4c", 0.1231, 0.4226, 0.8757], ["F", "4c", 0.1454, 0.9649, 0.3118], ["F", "4c", 0.1401, 0.7172, 0.12], ["F", "4c", 0.1603, 0.2835, 0.6642], ["F", "4c", 0.1754, 0.6498, 0.7119], ["F", "4c", 0.2305, 0.7047, 0.4989], ["F", "4c", 0.2308, 0.4658, 0.3133]], "relaxed_in": "r²SCAN", "starting_structure": "a calculated one from the Open Quantum Materials Database"}, "values": {"host_band_gap_eV": 9.56, "stable_charges": [1, 0, -1], "transition_levels": [{"charges": "+1/0", "above_valence_band_eV": 1.04, "below_conduction_band_eV": 8.52}, {"charges": "0/-1", "above_valence_band_eV": 4.36, "below_conduction_band_eV": 5.21}]}, "ground_state": {"method": "r²SCAN", "program": "our DFT code", "energy_above_hull_meV_per_atom": 1, "magnetic_order": "none"}, "notes_on_the_results": {"notes": ["By its imaginary polar vibration the perfect crystal would distort at 0 K, and these numbers are for the undistorted form.", "Charges from +1 to −1 were calculated, in a supercell of 90 atoms whose images lie 10.1 Å apart. There, at one mean-value k-point, away from Γ, VASP relaxed eleven defect structures with PBEsol, and then, with r²SCAN, the best at each charge that the defect held. A relaxation stops, often at its first step in the second functional, once it is predicted to gain under 4 meV more in the first or 8 meV in the second, and that gain is counted. One that runs out of steps may have up to 50 meV left. The size correction (after Kumagai and Oba) uses a static permittivity taken as 4.8 to 11.7 by axis. In our DFT code's perturbation theory with r²SCAN a polar vibration is imaginary, at 25i cm⁻¹, so the crystal has no static permittivity of its own, and that vibration is taken as real and very soft.", "VASP then ran HSE06 on three of the defect's structures and on the perfect cell, with the atoms held. Those are the states that were stable in r²SCAN or might become so, and the hybrid hasn't tested any other charge. The valence-band top is the perfect cell's highest level, moved by r²SCAN's step from its k-point to the true top, and the gap of 9.6 eV is HSE06's by our DFT code.", "As the Fermi level rises through the gap, the defect's charge goes from +1 to 0, then −1. (+1/0) lies 1.04 eV above the valence-band top and 8.52 eV below the conduction-band bottom. (0/−1) lies 4.36 eV above the valence-band top and 5.21 eV below the conduction-band bottom.", "Counting from the valence-band top, the study from r²SCAN's energies, in the same gap, has (+1/0) at 1.34 eV; (0/−1) at 4.50 eV.", "At a charge of −1, it has 1 Rb at 2.74 Å and 9 F at 2.79 to 3.29 Å. At a charge of 0, with one unpaired electron and 70% of the atoms' spin on one F, it has 2 F at 2.02 to 2.08 Å and 1 Na at 2.21 Å. At a charge of +1, it has 2 F at 1.70 to 1.74 Å.", "At a charge of +1, HSE06 leaves a force of 0.9 eV/Å, net of any in the perfect cell, on an atom, so that state might gain up to some tenths of an eV by relaxing.", "In the study in r²SCAN, the last hole at a charge of +1 is bound hardly more deeply, if at all, than one that traps itself in the perfect crystal, which gains 1.97 eV with its self-interaction avoided. So it may belong or pass to the host, and that charge may not be stable. HSE06 often makes so wide a gap too narrow, by a few tenths of an eV or, in the widest, by over 2 eV, so levels may lie further from one edge or both than is given, and one just inside the true gap may be missed."], "on_the_method": {"known_error": "This sort of defect wasn't checked systematically, but donors' levels deeper than 0.1 eV were 0.3 eV from measured ones on average, and anion vacancies' 0.5 eV."}}, "run_times": {"this_property": ["Our DFT code, r²SCAN single point (30 atoms, 24 k-points): 16 s on 4 vCPUs (Intel Xeon).", "Our DFT code, HSE06 single point with band energies (30 atoms, 15 k-points, bands at 1 k-point): 95 s on 16 vCPUs (Intel Xeon).", "Our DFT code, r²SCAN single point with band energies (30 atoms, 63 k-points, bands at 4 k-points): 8 s on 16 vCPUs (AMD EPYC).", "Our DFT code, r²SCAN DFPT Γ-point phonons, permittivity and Born charges with their ground state (30 atoms, 24 k-points, further k-points of its own for the field's response): 1.7 min on 16 vCPUs (Intel Xeon).", "pydefect, finite-size charge corrections, 14 runs: 2 to 3 s each on 4 vCPUs, summing to 30 s.", "Its runs, timed or not, include those on the perfect crystal, and the semilocal search for the defect's structures."]}}